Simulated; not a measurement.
{"formula": "La2Pd4GaAl", "space_group": "P-3m1", "property": "electric field gradients and quadrupole couplings", "method": {"name": "r²SCAN", "program": "our DFT code", "known_error": "In our tests on 74 crystals, 83 quadrupole couplings of various elements lay typically 10% from the measured ones, and within 25% four times in five, though small ones can be far off."}, "notes": ["The gradients are for atoms at rest. Vzz is the tensor's principal value of largest size. A coupling is the size of eQVzz/h, for the isotope's tabulated quadrupole moment Q (Stone, IAEA, INDC(NDS)-0833, 2021). A site's number counts its element's sites in the structure's order."], "caution": "Some of these results are doubtful; see the notes after them.", "structure": {"cell": {"a": 4.423, "c": 9.778}, "sites": [["La", "2d", "1/3", "2/3", 0.2482], ["Pd", "2d", "1/3", "2/3", 0.5644], ["Pd", "2d", "1/3", "2/3", 0.9343], ["Ga", "1a", 0, 0, 0], ["Al", "1b", 0, 0, 0.5]], "relaxed_in": "r²SCAN", "starting_structure": "a calculated one from the Open Quantum Materials Database"}, "values": {"sites": {"La": {"Vzz_1e21_V_per_m2": -9.81, "asymmetry": 0.0, "isotope": "139La", "quadrupole_coupling_size_MHz": 48.9, "highest_NQR_line_MHz": 10.5}, "Pd1": {"Vzz_1e21_V_per_m2": 8.49, "asymmetry": 0.0, "isotope": "105Pd", "quadrupole_coupling_size_MHz": 135, "highest_NQR_line_MHz": 40.6}, "Pd2": {"Vzz_1e21_V_per_m2": 8.51, "asymmetry": 0.0, "isotope": "105Pd", "quadrupole_coupling_size_MHz": 136, "highest_NQR_line_MHz": 40.7}, "Ga": {"Vzz_1e21_V_per_m2": 9.95, "asymmetry": 0.0, "isotope": "69Ga", "quadrupole_coupling_size_MHz": 41.1, "highest_NQR_line_MHz": 20.6}, "Al": {"Vzz_1e21_V_per_m2": 3.44, "asymmetry": 0.0, "Vzz_axis": "along c", "isotope": "27Al", "quadrupole_coupling_size_MHz": 12.2, "highest_NQR_line_MHz": 3.65}}}, "ground_state": {"method": "r²SCAN", "program": "our DFT code", "energy_above_hull_meV_per_atom": 16, "magnetic_order": "none"}, "notes_on_the_results": {"notes": ["By Löwdin's projections, Al's p orbital along the axis of Vzz holds 0.63 electrons, and the two across it 0.81 each on average. These counts move charge from anions to cations, so they compare only between sites with like neighbours, and to about 0.03 electron. In our tests an imbalance of under 0.2 electron followed the gradient poorly.", "The gradient at Pd1 and Pd2 is what is left of large parts that cancel. In our repeats of gradients over 0.3 × 10²¹ V/m² that passed our other checks, our DFT code's and VASP's sizes differed by over a quarter at 3 of 36 sites of Pd and 12 of 55 of Pt.", "At La, Pd1, Pd2 and Ga, a coarser mesh of k-points may change the gradient by up to a quarter, or by 0.04 × 10²¹ V/m² where it is small."]}, "run_times": {"this_property": ["Our DFT code, r²SCAN single point with electric field gradients (8 atoms, 3,087 k-points): 19 s on 16 vCPUs (AMD EPYC).", "Our DFT code, r²SCAN single point with electric field gradients (8 atoms, 1,125 k-points): 25 s on 4 vCPUs (AMD EPYC).", "Our DFT code, r²SCAN single point (8 atoms, 605 k-points): 24 s on 4 vCPUs (AMD EPYC).", "Together these used 8.3 vCPU-minutes."]}}